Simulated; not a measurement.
{"formula": "BiCuTe2", "space_group": "Pnma", "property": "effective masses", "method": {"name": "r²SCAN+rVV10 without spin–orbit coupling or phonons, as the bare bands' conductivity masses, averaged over each edge's carriers at 300 K", "program": "The DFT code and BoltzTraP2 26.3.1"}, "notes": ["A carrier's mass is the harmonic mean over directions.", "The distance to the next band is the least at one k-point, among the states within 0.1 eV of the edge.", "Spin–orbit coupling on its heavy atoms can change the masses markedly.", "Coordinates of k are in the reciprocal axes of the conventional cell.", "The remaining notes are on the crystal's structure and ground state.", "The ground state's band edges weren't searched for again with spin–orbit coupling, so its gap with that may be too wide. The ground state's two gaps alone don't show whether spin–orbit coupling has inverted the bands.", "r²SCAN+rVV10 puts Cu's and Ag's filled d levels too high, so such a compound's gap is typically 0.6 to 1.1 eV too narrow, and can close.", "With spin–orbit coupling a gap in r²SCAN+rVV10 is usually too narrow, unless the bands are inverted, so it needn't be nearer the real one than the gap without."], "caution": "Some of these results are doubtful; see the notes after them.", "values": {"electron_mass_mₑ": 0.34, "electron_masses_by_direction_mₑ": {"along a": 0.23, "along c": 0.43, "along b": 0.47}, "electron_density_of_states_mass_mₑ": 0.9, "effective_density_of_conduction_states_at_300_K_per_cm3": 2.1e+19, "conduction_bottom_at": "near k = (0.5, 0.42, 0.5)", "distance_to_the_next_conduction_band_eV": 0.0, "hole_mass_mₑ": 0.92, "hole_masses_by_direction_mₑ": {"along c": 0.77, "along b": 0.82, "along a": 1.3}, "hole_density_of_states_mass_mₑ": 1.8, "effective_density_of_valence_states_at_300_K_per_cm3": 5.9e+19, "valence_top_at": "near k = (0, 0, 0.39)", "distance_to_the_next_valence_band_eV": 0.0}, "structure": {"cell": {"a": 6.949, "b": 4.354, "c": 15.689}, "sites": [["Bi", "4c", 0.224, 0.25, 0.0514], ["Cu", "4c", 0.2605, 0.25, 0.827], ["Te", "4c", 0.127, 0.25, 0.3981], ["Te", "4c", 0.3939, 0.25, 0.6741]], "relaxed_in": "r²SCAN+rVV10", "starting_structure": "a calculated one, made by putting other elements into a structure from the Materials Project or the Crystallography Open Database and relaxing it with the learned potential PET-OMat"}, "ground_state": {"method": "r²SCAN+rVV10", "program": "dft", "energy_above_hull_meV_per_atom": 50, "magnetic_order": "none"}, "notes_on_the_results": {"notes": ["Two bands meet at the conduction bottom, to within 5 meV.", "Spin–orbit coupling may invert these bands, which would make these masses false.", "The remaining notes are on the crystal's structure and ground state.", "Learned potentials relaxed some other structures of this formula and put them higher, and DFT didn't calculate them, so one may still be lower."], "on_the_method": {"known_error": "Spin–orbit coupling takes much of this crystal's gap, so these masses can be far off, which our tests don't cover."}}, "run_times": {"this_property": ["r²SCAN+rVV10 single point with band energies, 6 runs (16 atoms, 48 k-points): from 10 s (bands at 32 k-points) to 44 s (bands at 320 k-points) on 16 vCPUs (AMD EPYC), summing to 2.9 min.", "r²SCAN+rVV10 single point with band energies (16 atoms, 48 k-points, bands at 2 k-points): 21 s on 4 vCPUs (Intel Xeon).", "BoltzTraP2, band interpolation and Boltzmann transport (16 atoms, 10 bands, 658 irreducible k-points): 11 s on 4 vCPUs (Intel Xeon).", "Together these used 48 vCPU-minutes."]}}